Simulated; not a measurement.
{"formula": "Rb2Ag2UTe4", "space_group": "C2/m", "property": "relaxed structure and formation energy", "method": {"name": "r²SCAN+rVV10", "program": "dft", "known_error": "On compounds of Pa to Cm in our tests, with or without rVV10, it missed over 50 measured formation enthalpies by 0.07 to 0.08 eV per atom and 147 volumes by 2.2% on average. Its competing phases and elements may have used any of our builds. Put on one zero, their energies agreed within 0.13 meV per atom in nine of ten, but about one magnetic run in fifty ended in another state."}, "notes": ["A learned potential took the relaxation's first steps, and DFT finished it. No distortion of lower symmetry was looked for, except any that an order of spins or orbitals brings, so the crystal may be unstable against one.", "In our tests the cohesive energies of 22 transition metals missed by 0.4 eV per atom on average, and a compound carries its elements' errors in proportion.", "In our tests the cohesive energies of Th to Cm missed by up to 1 eV per atom.", "A label such as Te1 counts that element's sites, in the structure's order.", "The formation energy is relative to bcc Rb, fcc Ag, α-U and trigonal Te.", "A partly filled 5f shell has several states in r²SCAN, and a calculation can end in one that is up to 0.1 eV per atom above the lowest, with another gap and another ranking of the magnetic orders.", "The moments on uranium are the spins alone, without the orbital moment, which opposes the spin and is usually as large or larger. The real moments on uranium, and their order, may be quite different, or they may vanish.", "Uranium has no stable isotope, so this crystal is radioactive.", "r²SCAN+rVV10 can choose the wrong magnetic order, or give one to a crystal that really has none."], "caution": "Some of these results are doubtful; see the notes after them.", "values": {"formation_energy_eV_per_atom": -0.91, "cohesive_energy_eV_per_atom": 3.58, "band_gap_eV": 0.42, "gap_is_direct": false, "least_direct_gap_eV": 0.56, "density_g_per_cm3": 6.33, "volume_Å3_per_atom": 33.09, "magnetic_order": "antiferromagnetic", "kind_of_order_is_decided_in_this_method": true, "net_moment_μB_per_formula_unit": 0.0, "dimensions_of_bonding": 3, "is_polar": false, "nearest_neighbours_Å": {"Ag–Te": 2.81, "U–Te": 3.06, "Rb–Te": 3.62}, "neighbours": {"Rb": "7 Te (2 at 3.62, 3 at 3.71 and 2 at 3.79 Å)", "Ag": "4 Te (1 at 2.81, 2 at 2.85 and 1 at 2.89 Å) and 2 Ag at 3.07 Å [AgTe₄ tetrahedron, angles 105 to 115°]", "U": "6 Te (2 at 3.06 and 4 at 3.11 Å) [UTe₆ octahedron, angles 86 to 94°]", "Te1": "3 Ag (2 at 2.85 and 1 at 2.89 Å), 1 U at 3.06 Å and 3 Rb (2 at 3.62 and 1 at 3.71 Å)", "Te2": "1 Ag at 2.81 Å, 2 U at 3.11 Å and 4 Rb (2 at 3.71 and 2 at 3.79 Å)"}, "shortest_distances_of_other_pairs_Å": {"Ag–U": 3.78, "Rb–Ag": 3.96}}, "structure": {"cell": {"a": 16.282, "b": 4.51, "c": 8.615, "beta": 109.71}, "sites": [["Rb", "4i", 0.1332, 0, 0.5713], ["Ag", "4i", 0.316, 0, 0.0132], ["U", "2a", 0, 0, 0], ["Te", "4i", 0.1956, 0, 0.1949], ["Te", "4i", 0.4869, 0, 0.2391]], "relaxed_in": "r²SCAN+rVV10", "before_relaxation": {"source": "a calculated one from the Alexandria database", "space_group": "C2/m", "cell": {"a": 16.477, "b": 4.551, "c": 8.727, "beta": 109.12}, "sites": [["Rb", "4i", 0.135, 0, 0.5751], ["Ag", "4i", 0.3183, 0, 0.0149], ["U", "2a", 0, 0, 0], ["Te", "4i", 0.1935, 0, 0.1907], ["Te", "4i", 0.4886, 0, 0.2351]]}}, "notes_on_the_results": {"notes": ["Through its 4 Te, Ag shares edges with 2 Ag and 2 U, and corners with 2 Ag (Ag–Te–Ag 105°) and 1 U. Through its 6 Te, U shares edges with 4 Ag and 2 U, and corners with 2 Ag. That count leaves out Rb.", "No energy above the hull was calculated in this method.", "Its gap is called direct or indirect in the zone of the magnetic cell, which is twice as large as the crystal's primitive cell and folds its bands. Spin–orbit coupling, which is left out, splits the 5f bands of uranium, and may change the band gap markedly.", "In r²SCAN+rVV10, a gap as narrow as this crystal's is often half the real one, or less.", "The f electrons can settle in several states here, and a plain start needn't reach the lowest. So after a first relaxation and search of the magnetic orders, the DFT code searched for it, on coarse settings and with no symmetry imposed. The r²SCAN+rVV10 structure and order were then found again, starting from that search's orbitals, which have less symmetry than the structure that is given, as the final ones may. A lower state may still exist, as in a larger cell. Each search of the orbitals was also tried with a negligible U, of 10⁻⁶ eV, which can change where it ends. The crystal isn't compared with competing phases, since their orbitals weren't searched in that way. The ground state wasn't run with spin–orbit coupling."]}, "run_times": {"relaxation_and_ground_state": ["The learned potential PET-OMat, first guess at the structure, which DFT may not use (9 atoms): 13 s on 4 vCPUs (Intel Xeon).", "r²SCAN+rVV10 single point, 2 runs (9 atoms): 28 s (80 k-points, light settings) and 59 s (36 k-points, spin-polarised) on 4 vCPUs (Intel Xeon).", "r²SCAN+rVV10 single point, 8 runs (spin-polarised): from 17 s (9 atoms, 128 k-points) to 65 s (18 atoms, 40 k-points, light settings) on 16 vCPUs, summing to 4.3 min.", "r²SCAN+rVV10 relaxation, with its SCF unconverged, 3 runs (spin-polarised): from 1.7 min (9 atoms, 80 k-points) to 38 min (18 atoms, 64 k-points, 1 step) on 16 vCPUs, summing to 46 min.", "r²SCAN+rVV10 relaxation, 8 runs (spin-polarised): from 2.5 min (9 atoms, 128 k-points, 4 steps) to 96 min (18 atoms, 36 k-points, 10 steps) on 16 vCPUs, summing to 3.6 h.", "r²SCAN+rVV10 relaxation (18 atoms, 162 k-points, spin-polarised, 4 steps): 16 min on 32 vCPUs (Intel Xeon).", "r²SCAN+rVV10 single point, 13 runs (spin-polarised): from 3.0 min (18 atoms, 40 k-points, light settings) to 42 min (18 atoms, 20 k-points) on 16 vCPUs, summing to 2.0 h.", "r²SCAN+rVV10 single point, 11 runs (18 atoms): from 2.4 min (36 k-points, light settings) to 31 min (40 k-points, spin-polarised) on 4 vCPUs (Intel Xeon), summing to 1.8 h.", "r²SCAN+rVV10 search for the lowest filling of the orbitals, 6 runs (18 atoms, 6 k-points, spin-polarised, light settings): 1.7 to 4.0 min each on 4 vCPUs (Intel Xeon), summing to 16 min.", "r²SCAN+rVV10 single point, with its SCF unconverged (18 atoms, 20 k-points, spin-polarised): 14 min on 4 vCPUs (Intel Xeon).", "r²SCAN+rVV10 single point with band energies, 2 runs (18 atoms, 64 k-points, spin-polarised): 7.1 min (bands at 51 k-points) and 7.9 min (bands at 154 k-points) on 16 vCPUs (Intel Xeon).", "Together these used 125 vCPU-hours."]}}